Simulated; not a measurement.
{"formula": "Mg3WO6", "space_group": "R-3", "property": "point defect", "of": {"defect": "N on O's site", "site": ["O", "18f", 0.0211, 0.1862, 0.8859]}, "method": {"name": "HSE06 supercell at one k-point, with the atoms held where r²SCAN left them after a search in PBEsol, and corrected for its size", "program": "VASP 6.6.1, with our DFT code for the band gap and the permittivities, and pydefect 0.10.1 for the correction"}, "notes": ["Only the nearest neighbours are listed, so longer bonds may be left out.", "The remaining notes are on the crystal's structure and ground state.", "In a wide-gap oxide of Ti, V, Nb, Ta, Mo or W, the gap in r²SCAN is typically 0 to 15% below the measured edge of absorption, by our tests.", "With spin–orbit coupling a gap in r²SCAN is usually too narrow, so it needn't be nearer the real one than the gap without."], "caution": "Some of these results are doubtful; see the notes after them.", "values": {"host_band_gap_eV": 4.81, "stable_charges": [3, 2, 1, -1], "transition_levels": [{"charges": "+3/+2", "above_valence_band_eV": 0.76, "below_conduction_band_eV": 4.05}, {"charges": "+2/+1", "above_valence_band_eV": 1.81, "below_conduction_band_eV": 3.0}, {"charges": "+1/-1", "above_valence_band_eV": 1.94, "below_conduction_band_eV": 2.87}]}, "structure": {"cell": {"a": 8.619, "c": 10.155}, "sites": [["Mg", "18f", 0.0423, 0.2698, 0.2075], ["W", "3a", 0, 0, 0], ["W", "3b", 0, 0, 0.5], ["O", "18f", 0.0211, 0.1862, 0.8859], ["O", "18f", 0.0248, 0.1979, 0.3974]], "relaxed_in": "r²SCAN", "starting_structure": "a calculated one from the Alexandria database"}, "ground_state": {"method": "r²SCAN", "program": "our DFT code", "energy_above_hull_meV_per_atom": 33, "magnetic_order": "none"}, "notes_on_the_results": {"notes": ["Charges from +3 to −1 were calculated, in a supercell of 80 atoms whose images lie 10.2 Å apart. There, at one mean-value k-point, away from Γ, VASP relaxed 19 defect structures with PBEsol, and then, with r²SCAN, the best at each charge that the defect held. A relaxation stops, often at its first step in the second functional, once it is predicted to gain under 4 meV more in the first or 8 meV in the second, and that gain is counted. One that runs out of steps may have up to 50 meV left. The size correction (after Kumagai and Oba) uses a static permittivity of 15 to 22 by axis. Of two sites it is on the one that is lowest at a charge of −1, by 0.10 eV in PBEsol. Its other charges were started only there, and on another site its levels may differ.", "VASP then ran HSE06 on five of the defect's structures and on the perfect cell, with the atoms held. Those are the states that were stable in r²SCAN or might become so, and the hybrid hasn't tested any other charge. The valence-band top is the perfect cell's highest level, moved by r²SCAN's step from its k-point to the true top, and the gap of 4.8 eV is HSE06's by our DFT code. These values leave out spin–orbit coupling, which narrows the ground state's gap by 0.10 eV.", "As the Fermi level rises through the gap, the defect's charge goes from +3 to +2, then +1, then −1. (+3/+2) lies 0.76 eV above the valence-band top and 4.05 eV below the conduction-band bottom. (+2/+1) lies 1.81 eV above the valence-band top and 3.00 eV below the conduction-band bottom. (+1/−1) lies 1.94 eV above the valence-band top and 2.87 eV below the conduction-band bottom. It takes more than one electron at once (negative U), and there the charge 0 lies 0.30 eV higher.", "Counting from the valence-band top, the study from r²SCAN's energies, in the same gap, has (+3/+2) at 0.80 eV; (+2/+1) at 1.79 eV; (+1/−1) at 1.85 eV.", "At a charge of −1, it has 1 W at 1.79 Å and 3 Mg at 2.02 to 2.25 Å, where O had 1 W at 1.91 Å and 3 Mg at 2.03 to 2.20 Å. At a charge of +1, it has 1 O at 1.51 Å, 1 W at 1.89 Å and 2 Mg at 2.16 to 2.20 Å, where O had 1 W at 1.91 Å and 3 Mg at 2.03 to 2.20 Å (of which 1 Mg is now 3.07 Å away), and lies 0.8 Å off the site. At a charge of +2, with one unpaired electron and 65% of the atoms' spin on one N, it has 1 O at 1.36 Å, 1 W at 2.00 Å and 1 Mg at 2.01 Å, where O had 1 W at 1.91 Å and 3 Mg at 2.03 to 2.20 Å (of which 2 Mg are now 3.31 to 3.58 Å away), and lies 1.5 Å off the site. At a charge of +3, it has 1 O at 1.27 Å, 1 W at 2.02 Å and 1 Mg at 2.09 Å, where O had 1 W at 1.91 Å and 3 Mg at 2.03 to 2.20 Å (of which 2 Mg are now 3.58 to 3.71 Å away), and lies 1.7 Å off the site.", "At a charge of +3, HSE06 leaves a force of 1.1 eV/Å, net of any in the perfect cell, on an atom, so that state might gain up to some tenths of an eV by relaxing.", "In the study in r²SCAN, the last hole at a charge of +3 is bound hardly more deeply, if at all, than one that traps itself in the perfect crystal, which gains 1.02 eV with its self-interaction avoided. So it may belong or pass to the host, and that charge may not be stable. In such a compound of W, HSE06's gap may be too wide as well as too narrow, and the levels' depths err with it."], "on_the_method": {"known_error": "Only two deep acceptors' levels were checked, which were 0.06 and 0.13 eV deeper than measured."}}, "run_times": {"this_property": ["Our DFT code, r²SCAN single point (20 atoms, 54 k-points): 12 s on 4 vCPUs (AMD EPYC).", "Our DFT code, HSE06 single point with band energies (20 atoms, 3×3×3 k-mesh, bands at 5 k-points): 60 s on 16 vCPUs (AMD EPYC).", "Our DFT code, r²SCAN single point with band energies (20 atoms, 108 k-points, bands at 4 k-points): 12 s on 4 vCPUs (AMD EPYC).", "Our DFT code, r²SCAN DFPT Γ-point phonons, permittivity and Born charges with their ground state (20 atoms, 54 k-points, further k-points of its own for the field's response): 34 s on 16 vCPUs (AMD EPYC).", "pydefect, finite-size charge corrections, 24 runs: 2 to 3 s each on 4 vCPUs, summing to 53 s.", "Its runs, timed or not, include those on the perfect crystal, and the semilocal search for the defect's structures."]}}